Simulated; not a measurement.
{"series": "Loss of X from BH2X as a radical, in the gas", "what_changes": "the ligand X", "about": "These values are gathered from the members' own records, and the series may have further members that aren't given here. A pair of members is compared in the methods that have both. The methods disagree on it if two put it in opposite orders, each by more than any stated margin, and it's otherwise too close to tell if one is within that margin. Signs are counted likewise. A percentage is null where the mean size is within the margin. Agreement between methods doesn't show that they're right.", "quantities": [{"quantity": "the reaction's enthalpy at 298 K, in kJ/mol", "methods_and_checks": ["Single points, in Gaussian bases, on PBE0-D3(BJ) structures, with shared vibrational and spin–orbit terms. CCSD(T) is in a triple-zeta basis, with MP2's correction to quadruple zeta. A member may never have been made. The check that follows covers only the members that are marked as within it. On 36 measured main-group bond enthalpies (nearly all to H, halogens or alkyls, and none of them to Ga or In), ωB97M-V is off by a mean of 10 kJ/mol (3.1%), and passes the marks that were set beforehand."], "members": [{"member": "BH3 (X = H)", "ωB97M-V": 444.8, "PBE0-D3(BJ)": 423.9, "r²SCAN-D4": 421.3, "ωB97M(2)": 441.0, "CCSD(T)": 438.9}, {"member": "BH2Me (X = Me)", "ωB97M-V": 450.5, "PBE0-D3(BJ)": 436.0, "r²SCAN-D4": 415.6, "ωB97M(2)": 446.3, "CCSD(T)": 435.4}, {"member": "BH2Et (X = Et)", "ωB97M-V": 433.9, "PBE0-D3(BJ)": 417.3, "r²SCAN-D4": 396.8, "ωB97M(2)": 431.3, "CCSD(T)": 421.9}, {"member": "BH2(nPr) (X = nPr, propyl)", "ωB97M-V": 436.5, "PBE0-D3(BJ)": 419.7, "r²SCAN-D4": 399.6, "ωB97M(2)": 433.8, "CCSD(T)": 424.5}, {"member": "BH2(iPr) (X = iPr, isopropyl)", "ωB97M-V": 417.9, "PBE0-D3(BJ)": 398.8, "r²SCAN-D4": 378.5, "ωB97M(2)": 417.0, "CCSD(T)": 408.8}, {"member": "BH2(iBu) (X = iBu, isobutyl)", "ωB97M-V": 439.5, "PBE0-D3(BJ)": 422.4, "r²SCAN-D4": 402.6, "ωB97M(2)": 436.3, "CCSD(T)": 426.9}, {"member": "BH2(tBu) (X = tBu, tert-butyl)", "ωB97M-V": 406.2, "PBE0-D3(BJ)": 383.6, "r²SCAN-D4": 364.7, "ωB97M(2)": 406.8, "CCSD(T)": 399.9}, {"member": "BH2(CF3) (X = CF3, trifluoromethyl)", "ωB97M-V": 440.6, "PBE0-D3(BJ)": 413.5, "r²SCAN-D4": 399.7, "ωB97M(2)": 434.4, "CCSD(T)": 428.9}, {"member": "BH2(vinyl) (X = vinyl, vinyl)", "ωB97M-V": 497.0, "PBE0-D3(BJ)": 481.8, "r²SCAN-D4": 461.4, "ωB97M(2)": 496.2, "CCSD(T)": 485.5}, {"member": "BH2Ph (X = Ph)", "ωB97M-V": 511.8, "PBE0-D3(BJ)": 495.2, "r²SCAN-D4": 473.9, "ωB97M(2)": 510.8, "CCSD(T)": 499.5}, {"member": "BH2(SiH3) (X = SiH3, silyl)", "ωB97M-V": 366.3, "PBE0-D3(BJ)": 350.3, "r²SCAN-D4": 335.5, "ωB97M(2)": 360.1, "CCSD(T)": 355.7}, {"member": "BH2(SiMe3) (X = SiMe3, trimethylsilyl)", "ωB97M-V": 371.2, "PBE0-D3(BJ)": 350.7, "r²SCAN-D4": 336.6, "ωB97M(2)": 363.9, "CCSD(T)": 360.5}, {"member": "BH2F (X = F)", "ωB97M-V": 711.2, "PBE0-D3(BJ)": 691.9, "r²SCAN-D4": 692.3, "ωB97M(2)": 705.6, "CCSD(T)": 704.0}, {"member": "BH2Br (X = Br)", "ωB97M-V": 442.8, "PBE0-D3(BJ)": 442.6, "r²SCAN-D4": 437.9, "ωB97M(2)": 446.6, "CCSD(T)": 443.0}, {"member": "BH2I (X = I)", "ωB97M-V": 355.2, "PBE0-D3(BJ)": 359.5, "r²SCAN-D4": 351.0, "ωB97M(2)": 362.0, "CCSD(T)": 359.8}, {"member": "BH2(NCO) (X = NCO, isocyanato)", "ωB97M-V": 579.5, "PBE0-D3(BJ)": 573.9, "r²SCAN-D4": 559.2, "ωB97M(2)": 578.5, "CCSD(T)": 567.4}, {"member": "BH2(NH2) (X = NH2, amido)", "ωB97M-V": 600.1, "PBE0-D3(BJ)": 584.8, "r²SCAN-D4": 568.7, "ωB97M(2)": 598.0, "CCSD(T)": 585.8}, {"member": "BH2(NHMe) (X = NHMe, methylamido)", "ωB97M-V": 579.3, "PBE0-D3(BJ)": 563.1, "r²SCAN-D4": 545.3, "ωB97M(2)": 579.6, "CCSD(T)": 570.3}, {"member": "BH2(NHtBu) (X = NHtBu, tert-butylamido)", "ωB97M-V": 578.4, "PBE0-D3(BJ)": 561.7, "r²SCAN-D4": 544.1, "ωB97M(2)": 578.0, "CCSD(T)": 568.4}, {"member": "BH2(NMe2) (X = NMe2, dimethylamido)", "ωB97M-V": 559.2, "PBE0-D3(BJ)": 542.0, "r²SCAN-D4": 523.4, "ωB97M(2)": 561.6, "CCSD(T)": 553.9}, {"member": "BH2(NEtMe) (X = NEtMe, ethylmethylamido)", "ωB97M-V": 555.4, "PBE0-D3(BJ)": 538.0, "r²SCAN-D4": 519.1, "ωB97M(2)": 557.7, "CCSD(T)": 550.7}, {"member": "BH2(NEt2) (X = NEt2, diethylamido)", "ωB97M-V": 552.1, "PBE0-D3(BJ)": 534.6, "r²SCAN-D4": 515.4, "ωB97M(2)": 554.5, "CCSD(T)": 547.9}, {"member": "BH2(NiPr2) (X = NiPr2, diisopropylamido)", "ωB97M-V": 552.1, "PBE0-D3(BJ)": 533.3, "r²SCAN-D4": 513.4, "ωB97M(2)": 552.0, "CCSD(T)": 544.2}, {"member": "BH2(OH) (X = OH, hydroxo)", "ωB97M-V": 638.4, "PBE0-D3(BJ)": 621.0, "r²SCAN-D4": 612.7, "ωB97M(2)": 636.8, "CCSD(T)": 630.1}, {"member": "BH2(OMe) (X = OMe, methoxo)", "ωB97M-V": 586.9, "PBE0-D3(BJ)": 566.0, "r²SCAN-D4": 554.1, "ωB97M(2)": 589.1, "CCSD(T)": 586.8}, {"member": "BH2(OEt) (X = OEt, ethoxo)", "ωB97M-V": 587.4, "PBE0-D3(BJ)": 566.3, "r²SCAN-D4": 554.3, "ωB97M(2)": 590.2, "CCSD(T)": 588.4}, {"member": "BH2(OiPr) (X = OiPr, isopropoxo)", "ωB97M-V": 596.3, "PBE0-D3(BJ)": 575.2, "r²SCAN-D4": 563.1, "ωB97M(2)": 597.8, "CCSD(T)": 594.7}, {"member": "BH2(OtBu) (X = OtBu, tert-butoxo)", "ωB97M-V": 591.6, "PBE0-D3(BJ)": 569.7, "r²SCAN-D4": 557.7, "ωB97M(2)": 592.0, "CCSD(T)": 589.1}, {"member": "BH2(OSiMe3) (X = OSiMe3, trimethylsiloxo)", "ωB97M-V": 641.0, "PBE0-D3(BJ)": 620.1, "r²SCAN-D4": 606.9, "ωB97M(2)": 640.7, "CCSD(T)": 638.2}, {"member": "BH2(SMe) (X = SMe, methanethiolato)", "ωB97M-V": 470.9, "PBE0-D3(BJ)": 462.3, "r²SCAN-D4": 453.1, "ωB97M(2)": 469.1, "CCSD(T)": 461.3}], "agreement": {"margin": 4.0, "all methods": {"on_each_member's_sign": {"agree": 30, "disagree": 0}, "on_each_pair's_order": {"agree": 400, "disagree": 10, "too_close_to_tell": 25}}, "PBE0-D3(BJ) against ωB97M-V": {"on_each_member's_sign": {"agree": 30, "disagree": 0}, "on_each_pair's_order": {"agree": 404, "disagree": 7, "too_close_to_tell": 24}, "mean_difference": -16.5, "mean_absolute_difference_as_percent_of_the_mean_size": 3.3, "mean_absolute_difference_in_changes_between_members_as_percent_of_their_mean_size": 5.9}, "r²SCAN-D4 against ωB97M-V": {"on_each_member's_sign": {"agree": 30, "disagree": 0}, "on_each_pair's_order": {"agree": 406, "disagree": 6, "too_close_to_tell": 23}, "mean_difference": -31.2, "mean_absolute_difference_as_percent_of_the_mean_size": 6.1, "mean_absolute_difference_in_changes_between_members_as_percent_of_their_mean_size": 8.9}, "ωB97M(2) against ωB97M-V": {"on_each_member's_sign": {"agree": 30, "disagree": 0}, "on_each_pair's_order": {"agree": 411, "disagree": 0, "too_close_to_tell": 24}, "mean_difference": -0.877, "mean_absolute_difference_as_percent_of_the_mean_size": 0.5, "mean_absolute_difference_in_changes_between_members_as_percent_of_their_mean_size": 3.5}, "CCSD(T) against ωB97M-V": {"on_each_member's_sign": {"agree": 30, "disagree": 0}, "on_each_pair's_order": {"agree": 410, "disagree": 2, "too_close_to_tell": 23}, "mean_difference": -7.45, "mean_absolute_difference_as_percent_of_the_mean_size": 1.5, "mean_absolute_difference_in_changes_between_members_as_percent_of_their_mean_size": 5.4}}}, {"quantity": "the length of the bond that breaks, in Å", "methods_and_checks": ["Relaxed in PBE0-D3(BJ), in the DFT code. On 33 measured gas-phase bond lengths, PBE0-D3(BJ) is off by a mean of 0.009 Å (0.5%), and passes the marks that were set beforehand."], "members": [{"member": "BH3 (X = H)", "PBE0-D3(BJ)": 1.193}, {"member": "BH2Me (X = Me)", "PBE0-D3(BJ)": 1.548}, {"member": "BH2Et (X = Et)", "PBE0-D3(BJ)": 1.548}, {"member": "BH2(nPr) (X = nPr, propyl)", "PBE0-D3(BJ)": 1.548}, {"member": "BH2(iPr) (X = iPr, isopropyl)", "PBE0-D3(BJ)": 1.546}, {"member": "BH2(iBu) (X = iBu, isobutyl)", "PBE0-D3(BJ)": 1.548}, {"member": "BH2(tBu) (X = tBu, tert-butyl)", "PBE0-D3(BJ)": 1.555}, {"member": "BH2(CF3) (X = CF3, trifluoromethyl)", "PBE0-D3(BJ)": 1.596}, {"member": "BH2(vinyl) (X = vinyl, vinyl)", "PBE0-D3(BJ)": 1.534}, {"member": "BH2Ph (X = Ph)", "PBE0-D3(BJ)": 1.531}, {"member": "BH2(SiH3) (X = SiH3, silyl)", "PBE0-D3(BJ)": 2.008}, {"member": "BH2(SiMe3) (X = SiMe3, trimethylsilyl)", "PBE0-D3(BJ)": 2.014}, {"member": "BH2F (X = F)", "PBE0-D3(BJ)": 1.317}, {"member": "BH2Br (X = Br)", "PBE0-D3(BJ)": 1.889}, {"member": "BH2I (X = I)", "PBE0-D3(BJ)": 2.1}, {"member": "BH2(NCO) (X = NCO, isocyanato)", "PBE0-D3(BJ)": 1.404}, {"member": "BH2(NH2) (X = NH2, amido)", "PBE0-D3(BJ)": 1.385}, {"member": "BH2(NHMe) (X = NHMe, methylamido)", "PBE0-D3(BJ)": 1.383}, {"member": "BH2(NHtBu) (X = NHtBu, tert-butylamido)", "PBE0-D3(BJ)": 1.384}, {"member": "BH2(NMe2) (X = NMe2, dimethylamido)", "PBE0-D3(BJ)": 1.384}, {"member": "BH2(NEtMe) (X = NEtMe, ethylmethylamido)", "PBE0-D3(BJ)": 1.384}, {"member": "BH2(NEt2) (X = NEt2, diethylamido)", "PBE0-D3(BJ)": 1.384}, {"member": "BH2(NiPr2) (X = NiPr2, diisopropylamido)", "PBE0-D3(BJ)": 1.384}, {"member": "BH2(OH) (X = OH, hydroxo)", "PBE0-D3(BJ)": 1.348}, {"member": "BH2(OMe) (X = OMe, methoxo)", "PBE0-D3(BJ)": 1.339}, {"member": "BH2(OEt) (X = OEt, ethoxo)", "PBE0-D3(BJ)": 1.338}, {"member": "BH2(OiPr) (X = OiPr, isopropoxo)", "PBE0-D3(BJ)": 1.337}, {"member": "BH2(OtBu) (X = OtBu, tert-butoxo)", "PBE0-D3(BJ)": 1.338}, {"member": "BH2(OSiMe3) (X = OSiMe3, trimethylsiloxo)", "PBE0-D3(BJ)": 1.339}, {"member": "BH2(SMe) (X = SMe, methanethiolato)", "PBE0-D3(BJ)": 1.75}]}]}